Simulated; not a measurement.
{"property": "adsorption energy", "adsorbate": "CpH", "adsorbate_name": "cyclopentadiene", "adsorbate_formula": "C5H6", "surface": "bare Cu(111)", "series": ["Adsorption of the cyclopentadienes on bare Cu(111), changing the alkyl groups", "Adsorption of CpH on the close-packed faces of bare metals, changing the metal", "Adsorption of CpH on the metals, nitrides and oxides that meet in selective deposition, changing the surface"], "definition": "The energy of the slab with one adsorbate, less those of the relaxed clean slab and the free adsorbate, so that a negative one means binding. It has no zero-point, thermal or spin–orbit term.", "method": "Plane-wave PAW DFT in our DFT code, with a dipole correction and Gaussian smearing of 0.2 eV, extrapolated to none. r²SCAN+rVV10 relaxed the slabs at a cutoff of 570 eV with a shifted 2×2 mesh, and their energies are single points with a shifted 4×4 mesh. rev-vdW-DF2 and vdW-DF2 each relaxed the lowest structure and its references again, with no search of its own (so a looser form may be lower in it) and with the slab scaled to its own lattice, at 510 eV (570 for vdW-DF2). VASP 6.6.1 repeated the main single points at 600 eV, from two starts of the spins and with a free moment. Its slabs had real-space projectors, and each of their starts began with a rough run in RPBE. The free adsorbate is in a box, at Γ with 0.01 eV of smearing, relaxed from a conformer that the learned potential OrbMol chose. Our DFT code's cutoffs are the middle of a smooth edge, and its single points have its search for lower electronic states. The slab's runs have no spin.", "slab": "The slab was cut from the bulk crystal, with 4 atomic layers. The lowest 2 are held at the bulk's places. Its cell has 64 Cu, and one adsorbate on one side, which is 1.14 per nm².", "search": "The learned potential PET-MAD with D3 and another learned potential proposed poses from 240 starts and 52 further moves. DFT took a few steps in 4 trials, and went on to relax 2. The search was for the whole molecule, and didn't look for its reactions, whose products may lie much lower. Starts were put in contact, so a barrier may lie between the gas and a structure here.", "known_errors": "Against 16 measured energies of NH₃ and small organic molecules on Cu, Ag, Au and Pt, r²SCAN+rVV10 failed our check. It missed them by 0.22 eV on average (31% of their mean), always binding too strongly, and changes between like cases by 0.22 eV (42%). The other methods' errors in the energies were 11% in rev-vdW-DF2, 34% in vdW-DF2 and 55% in RPBE (4 cases). Against the RPA on its own structures, on Cu, Ru, Mo and TiN, r²SCAN+rVV10 bound molecules more strongly by 0.42 eV on average (44%, in 38 cases), and atoms and radicals by 0.45 eV (12%, in 17). rev-vdW-DF2 did so by 21% and 13%. In 70 random cases, two searches that were at least as thorough as this one differed by over 0.05 eV in five (by up to 1.2 eV, or about 50%), and in a sixth only one of them found a minimum with the molecule whole. So a lower structure is missed in a few per cent or more. In 25 cases, 1.3 to 2 times the area moved the energy by 0.02 eV on average (1%), and 0.19 at most. On ten metallic faces two more held layers moved CO's and O's energies by 0.06 eV on average (2%), and by 0.13 at most.", "adsorption_energy_eV": {"r²SCAN+rVV10": -0.93, "rev-vdW-DF2": -0.62, "vdW-DF2": -0.43, "r²SCAN+rVV10 in VASP": -0.94}, "agreement": "The 3 functionals agree on the sign. They span 0.50 eV, or 54% of r²SCAN+rVV10's value.", "log10_of_the_desorption_rate_per_s": {"about": "Only an estimate, which takes the binding energy for the barrier. Its prefactor of 1e16 per second is assumed, and could be off by two or three powers of ten. Each 0.1 eV of error in the energy is about another, and r²SCAN+rVV10 mostly binds too strongly, so the true rate is probably higher, and may lie outside the range. A reaction may come first.", "150 °C": {"r²SCAN+rVV10": 5, "range_over_the_functionals": [5, 11]}, "300 °C": {"r²SCAN+rVV10": 8, "range_over_the_functionals": [8, 12]}}, "in_r²SCAN+rVV10": {"geometry": {"about": "A bond here is a distance within 0.4 Å of the sum of two covalent radii, or 0.3 Å with H.", "binding": "4 of its C are each bonded to 1 Cu of the surface.", "bonds_to_the_surface": {"adsorbate C (which had bonds to 2 C and 1 H) to surface Cu": {"ang": [2.19, 2.19, 2.26, 2.31], "bond_index_ICOBI": [0.2, 0.2, 0.13, 0.12]}}, "height_of_its_lowest_C_over_the_outermost_Cu_ang": 2.19, "its_most_changed_bonds_free_and_adsorbed_ang": {"C–C": [[1.346, 1.399], [1.346, 1.397], [1.495, 1.511], [1.495, 1.51]]}, "largest_move_in_the_slab_but_for_H_ang": {"Cu": 0.17}, "shortest_distance_to_its_periodic_images_ang": 5.68}, "parts_of_the_energy_eV": {"straining_the_slab": 0.16, "straining_the_adsorbate": 0.51, "between_its_periodic_images_without_the_slab": 0.0, "joining_the_two_in_those_shapes": -1.6}, "rVV10's_term_within_the_whole_eV": -0.52, "bader_charges_e": {"net_on_the_adsorbate's_atoms": -0.16, "at_its_closest_bonds_before_and_after": {"adsorbate C (which had bonds to 2 C and 1 H)": [-0.05, -0.12], "surface Cu": [-0.03, 0.12]}}, "dipole_of_the_free_adsorbate_debye": 0.54, "work_function_clean_and_covered_eV": [4.93, 3.76], "d_band_centre_of_the_clean_site_from_the_fermi_level_eV": {"Cu": -2.61}, "structure": {"about": "In Å, from the slab's nearest atom, with z along the outward normal.", "cell_ang": [[10.07, 0.0, 0.0], [-5.035, 8.721, 0.0], [0.0, 0.0, 27.0]], "adsorbate": ["C -0.64 -0.85 2.05", "C -0.13 0.45 2.14", "C -1.28 1.37 2.46", "C -2.50 0.54 2.13", "C -2.09 -0.79 2.04", "H -0.07 -1.76 2.17", "H 0.89 0.67 2.42", "H -1.28 1.54 3.55", "H -1.24 2.37 2.01", "H -3.50 0.85 2.40", "H -2.73 -1.66 2.17"], "nearest_atoms_of_the_slab": ["Cu 0.00 0.00 0.00", "Cu -2.62 0.02 0.00", "Cu -1.31 2.23 -0.21", "Cu -3.85 -2.20 -0.19", "Cu -1.31 -2.21 -0.19", "Cu 1.24 -2.21 -0.19", "Cu -3.84 2.20 -0.17", "Cu 1.22 2.19 -0.18", "Cu 2.49 -0.01 -0.18", "Cu -5.12 -0.01 -0.18", "Cu -0.05 4.37 -0.17", "Cu -2.57 4.37 -0.17", "Cu -0.05 -4.37 -0.17", "Cu -2.57 -4.37 -0.17"]}}, "as_the_other_functionals_relaxed_it": {"rev-vdW-DF2": {"lattice_longer_by_percent": 1.3, "bond_from_its_C_to_Cu_ang": 2.27}, "vdW-DF2": {"lattice_longer_by_percent": 5.4, "binding": "No atom of it is within bonding distance of the surface, and it has no ordinary hydrogen bond.", "distance_from_its_H_to_Cu_ang": 2.79}}, "orbital_levels_from_the_vacuum_eV": {"about": "An empty level within 1.2 eV of the vacuum is left out.", "r²SCAN+rVV10": {"free_adsorbate": {"highest_filled": -5.47, "lowest_empty": -1.32}}}, "runs_below": "They are those on the slab with its adsorbate, and any that ran out of memory. The references' had like inputs, and are left out with their warnings. The first steps were stopped after six on purpose, which our DFT code can call a failure.", "run_times": ["relaxations with a learned potential, and not DFT (75 atoms): 24 s on one shared H100.", "search for poses with the learned potential PET-MAD-S 1.6.0 and D3 (75 atoms): 934 s on 16 vCPUs (AMD EPYC).", "r²SCAN+rVV10 first steps from several poses in our DFT code (75 atoms): 835 s on 8 vCPUs (AMD EPYC).", "r²SCAN+rVV10 relaxation in our DFT code, 2 runs (75 atoms): 646 to 841 s each on 8 vCPUs (AMD EPYC).", "r²SCAN+rVV10 single point in our DFT code (75 atoms): 628 s on 16 vCPUs (AMD EPYC).", "rev-vdW-DF2 relaxation in our DFT code (75 atoms): 425 s on 8 vCPUs (AMD EPYC).", "rev-vdW-DF2 single point in our DFT code (75 atoms): 54 s on 16 vCPUs (AMD EPYC).", "vdW-DF2 relaxation in our DFT code (75 atoms): 1,358 s on 8 vCPUs (AMD EPYC).", "vdW-DF2 single point in our DFT code (75 atoms): 137 s on 16 vCPUs (Intel Xeon)."]}